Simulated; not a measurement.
{"formula": "K4Ac3BiO8", "space_group": "R-3m", "property": "spin–orbit splittings at the band edges", "method": {"name": "r²SCAN with spin–orbit coupling", "program": "dft", "known_error": "In our tests on 11 semiconductors with no atom heavier than tellurium, r²SCAN's split-off energies were typically 5% under the measured ones (in Carrier and Wei, arXiv:cond-mat/0403409), while its gaps are usually too narrow, and its spin splittings have had only one test against measurement (Sakano et al., arXiv:1205.3005)."}, "notes": ["The bands, and so the gap, were made self-consistent with spin–orbit coupling, with no atom moved.", "The crystal has an inversion, which with time reversal keeps every level twofold, so no band's spins are split.", "Coordinates of k are in the reciprocal axes of the conventional cell.", "The remaining notes are on the crystal's structure and ground state.", "With spin–orbit coupling a gap in r²SCAN is usually too narrow, so it needn't be nearer the real one than the gap without."], "structure": {"cell": {"a": 7.564, "c": 18.799}, "sites": [["K", "3a", 0, 0, 0], ["K", "9e", 0.5, 0, 0], ["Bi", "3b", 0, 0, 0.5], ["Ac", "9d", 0.5, 0, 0.5], ["O", "6c", 0, 0, 0.2328], ["O", "18h", 0.1631, 0.8369, 0.5667]], "relaxed_in": "r²SCAN", "starting_structure": "a calculated one from the Alexandria database"}, "values": {"r²SCAN_gap_without_the_coupling_eV": 3.79, "r²SCAN_gap_with_the_coupling_eV": 3.16, "valence_top_at": "near k = (0.37, 0.25, 0.5)", "conduction_bottom_at": "zone-boundary point k = (0.5, 0, 0.5)", "valence_spin_splitting_meV": 0, "valence_spin_splitting_coefficient_α_eV_Å": 0, "conduction_spin_splitting_meV": 0, "conduction_spin_splitting_coefficient_α_eV_Å": 0}, "ground_state": {"method": "r²SCAN", "program": "dft", "energy_above_hull_meV_per_atom": 53, "magnetic_order": "none"}, "notes_on_the_results": {"notes": ["Without the coupling, neither edge is a threefold level that lies clear of the other bands, so no split-off energy is given.", "The remaining notes are on the crystal's structure and ground state.", "Without spin–orbit coupling, a wide gap in r²SCAN of an oxide of Bi is typically within about 10% of the measured edge of absorption."]}, "run_times": {"this_property": ["r²SCAN+SOC single point with band energies (16 atoms, 3×3×3 k-mesh, with a search for the band edges over many further k-points): 5.7 min on 16 vCPUs (Intel Xeon)."]}}